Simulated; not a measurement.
{"formula": "Rb2UNpSe6", "space_group": "Fm-3m", "property": "electric field gradients and quadrupole couplings", "method": {"name": "r²SCAN+rVV10", "program": "dft", "known_error": "In our tests on 74 crystals, none a known magnet or with a U, 83 quadrupole couplings lay typically 10% from the measured ones, but small ones can be far off, and in four salts with nearly degenerate d orbitals Fe's Mössbauer splittings were mostly 1.6 to 3 times too large."}, "notes": ["The gradients are for atoms at rest. Vzz is the tensor's principal value of largest size.", "Spin–orbit coupling is left out, which can move the gradients at and beside U and Np. In our tests it moved some heavy elements' by next to nothing, and Bi's in Bi₂Se₃ by over half.", "The gradients are those of the magnetic state, whose order, uneven filling of the orbitals or slight distortion can give a site a gradient or an asymmetry that the structure's symmetry forbids. Where it makes a site's atoms differ, the largest is given.", "The remaining notes are on the crystal's structure and ground state.", "A partly filled 5f shell has several states in r²SCAN, and a calculation can end in one that is up to 0.1 eV per atom above the lowest, with another gap and another ranking of the magnetic orders.", "The ground state's moments on uranium and neptunium are the spins alone, without the orbital moments that spin–orbit coupling brings. The real moments on uranium and neptunium, and their order, may be quite different, or they may vanish.", "r²SCAN puts the filled 5f levels of uranium and neptunium too high and the empty ones too low, so the real gap may be much wider than r²SCAN's.", "With spin–orbit coupling a gap in r²SCAN+rVV10 is usually too narrow, so it needn't be nearer the real one than the gap without.", "r²SCAN+rVV10 can choose the wrong magnetic order, or give one to a crystal that really has none."], "caution": "The crystal's structure or ground state is in some doubt; see the notes after the results.", "structure": {"cell": {"a": 10.848}, "sites": [["Rb", "8c", 0.25, 0.25, 0.25], ["U", "4a", 0, 0, 0], ["Np", "4b", 0.5, 0.5, 0.5], ["Se", "24e", 0.2455, 0, 0]], "relaxed_in": "r²SCAN+rVV10", "starting_structure": "a calculated one from the Alexandria database"}, "values": {"sites": {"Rb": {"Vzz_1e21_V_per_m2": 0.0}, "U": {"Vzz_1e21_V_per_m2": 0.0}, "Np": {"Vzz_1e21_V_per_m2": 0.0}, "Se": {"Vzz_1e21_V_per_m2": -2.33, "asymmetry": 0.0, "Vzz_axis": "along ⟨100⟩ (along its bonds to Np and U)"}}}, "ground_state": {"method": "r²SCAN+rVV10", "program": "dft", "energy_above_hull_meV_per_atom": 79, "magnetic_order": "ferromagnetic", "kind_of_order_is_decided_in_this_method": false}, "notes_on_the_results": {"notes": ["Among the atoms of Se, Vzz lies along 3 different directions.", "By Löwdin's projections, Se's p orbital along the axis of Vzz holds 1.41 electrons, and the two across it 1.55 each on average. These counts move charge from anions to cations, so they compare only between sites with like neighbours, and to about 0.03 electron. In our tests an imbalance of under 0.2 electron followed the gradient poorly.", "The remaining notes are on the crystal's structure and ground state.", "The magnetic order is undecided, since the orders that were compared may have ended in different structures or states."]}, "run_times": {"this_property": ["r²SCAN+rVV10 single point with electric field gradients (10 atoms, 128 k-points, spin-polarised): 2.5 min on 4 vCPUs (Intel Xeon).", "r²SCAN+rVV10 single point (10 atoms, 128 k-points, spin-polarised): 2.4 min on 4 vCPUs (Intel Xeon).", "Together these used 20 vCPU-minutes."]}}